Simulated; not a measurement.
{"formula": "V3Sb4", "space_group": "C2/m", "property": "magnetic moments under pressure", "method": {"name": "r²SCAN, from cells of slightly less and more volume with the shape and atoms relaxed, at 0 K", "program": "dft", "known_error": "In our tests of r²SCAN on three strongly magnetic metals, the net moment's fall with pressure was within 12% of the measured one in two of them, but three times too small in YFe₂, and in 29 crystals whose d ln m/d ln V was 1 or more, another meta-GGA found no magnetic order in half, and typically differed by a factor of two in the rest."}, "notes": ["r²SCAN can give V, Cr or Mn moments that are too large, or that the real metal lacks, and may then make it far too soft. In one test, on ten metals in which a third or more of the atoms were of those elements and had at least 1 μB, three bulk moduli were 24 to 43% below the measured ones, and the rest within 18%.", "The values leave out spin–orbit coupling.", "The remaining notes are on the crystal's structure and ground state.", "r²SCAN can give a metal moments that are too large, or that the real one lacks, and can choose the wrong order.", "r²SCAN's large moments on V made several metals' volumes over 5% too large in our tests."], "values": {"log_moment_slope_with_log_volume": 1.32, "hydrostatic_bulk_modulus_GPa": 77.6}, "structure": {"cell": {"a": 12.82, "b": 4.362, "c": 5.543, "beta": 105.99}, "sites": [["V", "2a", 0, 0, 0], ["V", "4i", 0.2121, 0, 0.3652], ["Sb", "4i", 0.1784, 0, 0.8343], ["Sb", "4i", 0.4358, 0, 0.6782]], "relaxed_in": "r²SCAN", "starting_structure": "a calculated one from the Alexandria database"}, "ground_state": {"method": "r²SCAN", "program": "dft", "energy_above_hull_meV_per_atom": 0, "magnetic_order": "antiferromagnetic"}, "notes_on_the_results": {"notes": ["With 2% less and more volume (steps of 0.02 in ln V), and the shape and atoms relaxed, in the same magnetic order, the pressure changes by +1.62 and −1.48 GPa, which is a bulk modulus of 77.6 GPa. Each 1% of volume changes a by 0.36%, b by 0.29% and c by 0.29%, and the angles too.", "The integral of the spin density's size, which is 1.07 μB per atom, changes by −2.71% when squeezed and by +2.58% when stretched, so d ln m/d ln V is 1.32."]}, "run_times": {"this_property": ["r²SCAN relaxation in a fixed cell, 7 runs (14 atoms, 400 k-points, spin-polarised): from 39 s (2 steps) to 65 s (4 steps) on 16 vCPUs (AMD EPYC), summing to 6.2 min."]}}